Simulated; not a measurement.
{"formula": "CaLaY2", "space_group": "R3m", "property": "orbital make-up of the electronic states", "method": {"name": "r²SCAN, with Löwdin's projections of the states", "program": "our DFT code", "known_error": "In our tests on 61 crystals, our DFT code and VASP agreed within 0.05 eV on a centre and 1 point on a share nine times in ten, but another choice of orbitals often changes a share by 10 to 60% of itself, and typically moves a centre by 0.1 eV, or by 0.3 for an early metal's d and 0.7 for a metal's p."}, "notes": ["Our DFT code projects the states on free atoms' orbitals, made orthogonal by Löwdin's method, and our own script averages over energy, so counts and shares are approximate.", "The remaining notes are on the crystal's structure and ground state.", "r²SCAN can give a metal moments that are too large, or that the real one lacks, and can choose the wrong order."], "caution": "Some of these results are doubtful; see the notes after them.", "structure": {"cell": {"a": 3.722, "c": 36.829}, "sites": [["Ca", "3a", 0, 0, 0], ["La", "3a", 0, 0, 0.1661], ["Y", "3a", 0, 0, 0.5795], ["Y", "3a", 0, 0, 0.7528]], "relaxed_in": "r²SCAN", "starting_structure": "a calculated one from the Alexandria database"}, "values": {"filled_shells": null, "shares_at_the_fermi_level_percent": null}, "ground_state": {"method": "r²SCAN", "program": "our DFT code", "energy_above_hull_meV_per_atom": 57, "magnetic_order": "ferrimagnetic"}, "notes_on_the_results": {"notes": ["A run for this analysis departs from the ground state's: a moment differs by 0.26 μB. So one of the two isn't converged, or they are in different states. For that reason its figures, which follow, don't count as the crystal's values. Filled states per atom, of the shells that this analysis covers, with their centre, and in brackets their mean energies around the 10% and the 90% mark: La 5d, 2.4 electrons at −1.06 eV (−1.92 to −0.34); La 4f, 0.1 electrons at −0.69 eV (−1.43 to −0.12); Y 4d, 2.0 electrons at −0.85 eV (−1.81 to −0.16). Energies are from the Fermi level, and states are counted down to −12 eV, or −17 for La 5d and Y 4d. A shell may have gaps between its marks, and a little weight in a distant band can pull either one far out. The d shells of La and Y are wide enough to take in part of their neighbours' states, so their counts can be too high. The f shell of La is empty in the free atom, so what is counted in it is mixed in from other states, and depends much on the projection.", "A run for this analysis departs from the ground state's: a moment differs by 0.26 μB. So one of the two isn't converged, or they are in different states. For that reason its figures, which follow, don't count as the crystal's values. States at the Fermi level, per eV and per atom of each element: Ca 3d 0.643, La 5d 0.626, La 4f 0.095 and Y 4d 1.040. So the states there are 16% Ca 3d, 15% La 5d, 2% La 4f, 51% Y 4d and 15% in other orbitals. The d shells of Ca, La and Y are wide enough to take in part of their neighbours' states, so their shares can be too high. All the states, of both spins, per eV and atom: 1.015 at the Fermi level. Below it they average 1.107 over 0.3 eV and 1.185 over 1.5 eV, and above it 1.042 and 1.454. Within 1.5 eV of the Fermi level, and averaged over about 0.1 eV, that density is highest (1.81) at +0.75 eV. It is lowest (0.97) at +0.35 eV."]}, "run_times": {"this_property": ["Our DFT code, r²SCAN single point with density of states, 4 runs (4 atoms, 20×20×20 k-mesh for the density of states, spin-polarised): from 4.0 min (11×11×11 k-mesh) to 16 min (17×17×17 k-mesh) on 16 vCPUs (AMD EPYC), summing to 40 min.", "Of these, the runs added for the analysis of the shells (methods run: r²SCAN) used 5.4 vCPU-hours.", "Of these, the runs added for the analysis of the Fermi level (methods run: r²SCAN) used 5.4 vCPU-hours.", "A calculation may also rest on runs that weren't added for it."]}}